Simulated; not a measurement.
{"formula": "Rh6Ga5Si", "space_group": "Immm", "property": "plasma frequency and Fermi velocity", "method": {"name": "r²SCAN", "program": "The DFT code and BoltzTraP2 26.3.1", "known_error": "In our tests on 28 metals, its plasma frequencies missed the measured ones by 13% in the median and were mostly too high, most of all in the magnets Fe and FeSn, at 1.7 and 2.6 times the measured."}, "notes": ["BoltzTraP2 interpolated the bands from 1455 irreducible k-points. The sums over the Fermi surface are at 300 K, without spin–orbit coupling. The plasma frequency is Drude's, unscreened. All electrons are taken to have one mean free path λ, which isn't calculated. Correlations that make electrons heavier are left out."], "structure": {"cell": {"a": 4.113, "b": 6.359, "c": 12.325}, "sites": [["Rh", "4g", 0, 0.2673, 0], ["Rh", "8l", 0, 0.2414, 0.3368], ["Ga", "2b", 0, 0.5, 0.5], ["Ga", "4i", 0, 0, 0.1626], ["Ga", "4j", 0.5, 0, 0.3274], ["Si", "2c", 0.5, 0.5, 0]], "relaxed_in": "r²SCAN", "starting_structure": "a calculated one from the Alexandria database"}, "values": {"plasma_frequency_eV": 5.47, "rms_fermi_velocity_1e5_m_per_s": 7.0, "resistivity_times_mean_free_path_1e-16_ohm_m2": 12.3, "lowest_plasma_frequency_eV": 4.65, "highest_plasma_frequency_eV": 6.82, "resistivity_times_mean_free_path_along_best_axis_1e-16_ohm_m2": 7.56, "resistivity_times_mean_free_path_along_worst_axis_1e-16_ohm_m2": 18.0}, "ground_state": {"method": "r²SCAN", "program": "dft", "energy_above_hull_meV_per_atom": 42, "magnetic_order": "none"}, "notes_on_the_results": {"notes": ["The plasma frequency is 6.82 eV along b, 4.66 along a and 4.65 along c, with a root mean square of 5.47. On their own k-mesh, these sums have 0.31 states per eV and atom at the Fermi level.", "The resistivity times λ is 7.56 × 10⁻¹⁶ Ω m² along b, 18.0 along a and 18.0 along c, with a harmonic mean of 12.3."]}, "run_times": {"this_property": ["r²SCAN single point with band energies, 8 runs (12 atoms, 288 k-points): from 8 s (bands at 93 k-points) to 21 s (bands at 727 k-points) on 16 vCPUs (AMD EPYC), summing to 2.1 min.", "BoltzTraP2, band interpolation and Boltzmann transport, 4 runs (12 atoms, 5 bands): from 6 s (93 irreducible k-points) to 15 s (1,455 irreducible k-points) on 4 vCPUs (AMD EPYC), summing to 38 s.", "Together these used 36 vCPU-minutes."]}}